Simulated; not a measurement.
{"formula": "SrY2PdO5", "space_group": "P4/mbm", "property": "spin–orbit splittings at the band edges", "method": {"name": "r²SCAN with spin–orbit coupling", "program": "dft", "known_error": "In our tests on 11 semiconductors with no atom heavier than tellurium, r²SCAN's split-off energies were typically 5% under the measured ones (in Carrier and Wei, arXiv:cond-mat/0403409), while its gaps are usually too narrow, and its spin splittings have had only one test against measurement (Sakano et al., arXiv:1205.3005)."}, "notes": ["The bands, and so the gap, were made self-consistent with spin–orbit coupling, with no atom moved.", "The crystal has an inversion, which with time reversal keeps every level twofold, so no band's spins are split.", "Coordinates of k are in the reciprocal axes of the conventional cell.", "The remaining notes are on the crystal's structure and ground state.", "In our tests on compounds of Rh, Ir, Pd, Pt or Au with oxygen or a halogen, the gap in r²SCAN was typically 30 to 50% narrower than HSE06's, which may itself be too wide."], "structure": {"cell": {"a": 6.458, "c": 5.795}, "sites": [["Sr", "2a", 0, 0, 0], ["Y", "4h", 0.173, 0.673, 0.5], ["Pd", "2d", 0, 0.5, 0], ["O", "2b", 0, 0, 0.5], ["O", "8k", 0.3556, 0.8556, 0.2542]], "relaxed_in": "r²SCAN", "starting_structure": "a calculated one from the Alexandria database"}, "values": {"r²SCAN_gap_without_the_coupling_eV": 2.64, "r²SCAN_gap_with_the_coupling_eV": 2.63, "valence_top_at": "Z", "conduction_bottom_at": "near k = (0.27, 0.27, 0.5)", "valence_spin_splitting_meV": 0, "valence_spin_splitting_coefficient_α_eV_Å": 0, "conduction_spin_splitting_meV": 0, "conduction_spin_splitting_coefficient_α_eV_Å": 0}, "ground_state": {"method": "r²SCAN", "program": "dft", "energy_above_hull_meV_per_atom": 56, "magnetic_order": "none"}, "notes_on_the_results": {"notes": ["Without the coupling, neither edge is a threefold level that lies clear of the other bands, so no split-off energy is given."]}, "run_times": {"this_property": ["r²SCAN+SOC single point with band energies (18 atoms, 36 k-points, with a search for the band edges over many further k-points): 22 s on 16 vCPUs (AMD EPYC)."]}}